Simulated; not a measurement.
{"formula": "YCo5Ge3", "space_group": "Cmcm", "property": "magnetocrystalline anisotropy and orbital moments", "method": {"name": "r²SCAN with spin–orbit coupling, in the projected form, by second variation, summed by tetrahedra, without the spins' canting", "program": "dft", "known_error": "On 20 ferromagnetic metals in our tests, given their measured structures and orders, it had the measured easy direction for 16 and the anisotropy constant within a factor of two for 10, but another order can reverse its sign. r²SCAN has no unique form for spins that can tilt. On 60 random magnets with small cells, in the DFT code but with smearing, older PAW data and coarser k-meshes, the spin–orbit part in its multicollinear form, which we trust less, differed from the projected form's by a median of 21%, and had the other sign for 6."}, "notes": ["These values belong to the calculated collinear order, which may well not be the real one, and another order would have others.", "The anisotropy field is 2K/M, the magnetic hardness is √(K/μ₀M²), and the bound on the energy product is for a coercivity as large as that field.", "The anisotropy is for 0 K, and includes the dipolar energy. We haven't tested the orbital moments against measurements.", "An element's sites are numbered as they come in the structure.", "The remaining notes are on the crystal's structure and ground state.", "r²SCAN puts the magnetic metals Cr, Fe and Co too low in energy beside many of their compounds, so one that has been made can seem unstable, most of all where that element is among its competing phases.", "r²SCAN can give a metal moments that are too large, or that the real one lacks, and can choose the wrong order."], "caution": "The crystal's structure or ground state is in some doubt; see the notes after the results.", "structure": {"cell": {"a": 3.964, "b": 12.564, "c": 10.531}, "sites": [["Y", "4c", 0, 0.2153, 0.25], ["Co", "4a", 0, 0, 0], ["Co", "8f", 0, 0.1836, 0.5545], ["Co", "8f", 0, 0.4617, 0.1386], ["Ge", "4c", 0, 0.9057, 0.25], ["Ge", "8f", 0, 0.3644, 0.5542]], "relaxed_in": "r²SCAN", "starting_structure": "a calculated one from the Alexandria database"}, "values": {"anisotropy_constant_MJ_per_m3": 0.37, "anisotropy_energy_meV_per_magnetic_atom": 0.06, "easy_axis": "a", "hard_axis": "c", "direction_is_clear_of_the_k_point_error": true, "anisotropy_field_T": 1.6, "magnetic_hardness_parameter": 1.2, "bound_on_the_energy_product_kJ_per_m3": 63, "spin_magnetisation_T": 0.56, "orbital_moments_μB": {"spins along a": {"Co1": 0.089, "Co2": 0.032, "Co3": 0.055, "Ge1": 0.001}, "spins along b": {"Co1": 0.077, "Co2": 0.034, "Co3": 0.055, "Ge1": -0.003}}}, "ground_state": {"method": "r²SCAN", "program": "dft", "energy_above_hull_meV_per_atom": 82, "magnetic_order": "ferromagnetic"}, "notes_on_the_results": {"notes": ["Spin–orbit coupling is added to the collinear state by second variation. In r²SCAN the spin moments within atomic spheres are Co1 2.01, Co2 0.94, Co3 1.42 μB.", "The easiest direction is a. Spins along b cost 0.060 meV per magnetic atom more, and along c, the hardest, 0.085. The barrier between the first two is K = 0.366 MJ/m³, to within about 0.010 from the k-points and how they are summed.", "In meV per magnetic atom, the energy along b less that along a is made of +0.049 from spin–orbit coupling in second variation with smearing, +0.003 from removing the smearing and +0.008 from the dipolar fields between the atoms (without a sample's shape). Half the change in each element's spin–orbit energy is Y +0.003, Co +0.057, Ge −0.011. That splits what two elements cause together equally between them, and would add up to the first part if second order were exact.", "Orbital moments are means over a site's atoms, projected on orthogonalised (Löwdin) atomic orbitals, in second variation, and positive where parallel to the atom's spin.", "The dipolar part is summed over the spin density of the run without spin–orbit coupling. It leaves out each atom's field on itself, taking an atom to be all the points that lie nearest to it.", "In its projected form, r²SCAN sees the spin density only along the direction that is being tested, so a tilt of the spins away from that direction has no exchange field. Symmetry lets the spins cant when they lie along some of these directions. The projected form leaves out the energy of that canting, which can exceed the whole anisotropy, and reverse its sign.", "The finest k-mesh has 1,536 points. The directions' energies are summed on it by tetrahedra, which have no smearing but converge more slowly with the k-mesh. The density, the spin and orbital moments and the elements' shares have a Gaussian smearing of 0.1 eV. The PAW data and the cutoff, of 561 eV, are the defaults of the DFT code.", "The remaining notes are on the crystal's structure and ground state.", "The crystal's relaxation moved far from the starting structure."]}, "run_times": {"this_property": ["r²SCAN single point (18 atoms, 192 k-points, spin-polarised): 74 s on 8 vCPUs (Intel Xeon).", "NumPy and SciPy, dipolar sum over the spin density: 10 s on 8 vCPUs (Intel Xeon).", "r²SCAN single point with force-theorem magnetic anisotropy, continued from the converged state, 2 runs (18 atoms, 192 k-points, spin-polarised): 3.2 min and 9.0 min (1,536-point k-mesh for the non-self-consistent bands) on 8 vCPUs (Intel Xeon).", "Together these used 1.8 vCPU-hours."]}}